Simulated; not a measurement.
{"material": "amorphous Hf₀.₆Al₀.₄O₁.₈ on GaN", "family": "amorphous insulators on GaN and silicon carbide", "design": {"channel": "GaN", "host": "Hf", "guest": "Al", "share": 0.4, "nitrogen": 0}, "what": "one cell of amorphous Hf₀.₆Al₀.₄O₁.₈", "formula": "Al16Hf24O72", "method": "Quenched from the melt with the learned potential PET-MAD, which also gave the vibrations, and relaxed with its cell in r²SCAN (our DFT code). The gap with vibrations is from one snapshot, so its difference from the gap at rest is noisy. A gap is at Γ. It passes over one filled level for every 20 anions, and up to as many empty ones that are spread over fewer than ten atoms. The optical permittivity is from r²SCAN in VASP.", "check_against_measurements": {"summary": "Barriers for holes were compared with 18 photoemission values from three groups, mostly of simple oxides on GaN. A change of insulator within one group's values was 0.63 eV off, against 1.03 eV for predicting no change, but among the metal oxides alone it was hardly better than predicting no change. Barriers for electrons failed the same check (1.6 eV off, no better than no change), and oxynitrides, the interface's own dipole and the other properties are unchecked.", "properties": {"barrier for holes": {"bar": "missed, with an error in a change of 0.63 eV, where 0.5 was allowed and predicting no change gives 1.03", "least_change_taken_as_resolved": "0.65 eV"}}, "failed": {"barrier for electrons": "an error in a change of 1.63 eV, against a bar of 0.50 and 1.60 for predicting no change"}}, "known_limit": "Against 12 measured cases on GaN and SiC, ten of this method's conduction edges were within about 0.8 eV, as often high as low. MgO's was about 3 eV too low, and that of an oxide of Al and Ti 1.5 eV too high. So a change in the barrier for electrons between insulators was no better than predicting none.", "caveats": ["By our own rule, a cell is partly crystallised if its cations' strongest Bragg peak is over half a perfect crystal's. Glassy ones have 0.15 to 0.4 of it, and some lie between.", "The hybrid's gaps of these glasses can miss those of real films by about 2 eV either way. Silica's is 9.9 eV against a measured 8.9 (Afanas'ev and Stesmans, 2000), and MgO's barriers on GaN are 2.3 eV for holes and 0.1 for electrons, against a measured 1.2 and 2.8 (Supardan and colleagues, 2019)."], "quench_ps": 14.4, "partly_crystallised": false, "density_g_cm3": 6.676, "optical_permittivity_zz": 3.473, "gap_ev": {"r2scan": 4.869, "hse06": 5.969, "dielectric_dependent_pbe0": 7.09, "dielectric_dependent_pbe0_with_vibrations": 6.767}, "cations": {"Al": {"anions_around": 4.375, "median_bond_angstrom": 1.807}, "Hf": {"anions_around": 6.208, "median_bond_angstrom": 2.097}}, "largest_force_left_ev_angstrom": 0.031, "structure_from_learned_potential": {"lattice_angstrom": [[11.386, 0.0, 0.0], [0.0, 11.386, 0.0], [0.0, 0.0, 11.386]], "sites_fractional": [["Hf", 0.1745, 0.2236, 0.8681], ["Al", 0.9254, 0.383, 0.264], ["O", 0.4744, 0.7899, 0.0786], ["Hf", 0.5963, 0.7125, 0.39], ["O", 0.3038, 0.2983, 0.477], ["O", 0.453, 0.505, 0.6412], ["Hf", 0.9611, 0.0577, 0.8353], ["Hf", 0.667, 0.0001, 0.8987], ["Hf", 0.6506, 0.4411, 0.307], ["O", 0.9221, 0.3889, 0.1115], ["Hf", 0.9268, 0.6954, 0.3113], ["O", 0.1495, 0.5143, 0.465], ["O", 0.1156, 0.0992, 0.7393], ["O", 0.3211, 0.6755, 0.2262], ["O", 0.0574, 0.5547, 0.0173], ["O", 0.4801, 0.8409, 0.3435], ["O", 0.6962, 0.2425, 0.0915], ["O", 0.1851, 0.2779, 0.0366], ["O", 0.0987, 0.6566, 0.2727], ["Hf", 0.7778, 0.3138, 0.5138], ["O", 0.3498, 0.0134, 0.3549], ["O", 0.2693, 0.454, 0.1839], ["O", 0.5119, 0.9683, 0.5942], ["Hf", 0.5687, 0.3731, 0.0486], ["O", 0.9813, 0.9065, 0.9128], ["Hf", 0.024, 0.5587, 0.5818], ["O", 0.1308, 0.0615, 0.9903], ["O", 0.3606, 0.5082, 0.3813], ["O", 0.4302, 0.2538, 0.0482], ["O", 0.8743, 0.6708, 0.9108], ["O", 0.9466, 0.8815, 0.3349], ["Hf", 0.1702, 0.6653, 0.1024], ["Hf", 0.7102, 0.7274, 0.865], ["Al", 0.4284, 0.0935, 0.9947], ["O", 0.9611, 0.6825, 0.4897], ["O", 0.1405, 0.6462, 0.7014], ["Hf", 0.5058, 0.6613, 0.6782], ["Hf", 0.8447, 0.55, 0.0638], ["O", 0.9384, 0.1605, 0.1258], ["Al", 0.3933, 0.1256, 0.261], ["Al", 0.6561, 0.9032, 0.6043], ["Hf", 0.8084, 0.4712, 0.7548], ["O", 0.6796, 0.8802, 0.7566], ["O", 0.3742, 0.7197, 0.5054], ["O", 0.2607, 0.8388, 0.0623], ["O", 0.8039, 0.1081, 0.9082], ["Al", 0.5497, 0.6537, 0.0876], ["O", 0.4552, 0.962, 0.8769], ["O", 0.6353, 0.5502, 0.4415], ["Hf", 0.4496, 0.3755, 0.5274], ["Al", 0.3084, 0.3212, 0.1143], ["O", 0.0601, 0.3196, 0.3031], ["O", 0.4705, 0.2554, 0.6622], ["O", 0.7489, 0.7707, 0.3391], ["Al", 0.6472, 0.1136, 0.1741], ["Al", 0.8986, 0.0309, 0.5475], ["O", 0.8786, 0.5317, 0.277], ["Al", 0.1327, 0.9033, 0.977], ["Hf", 0.1301, 0.539, 0.857], ["O", 0.6817, 0.6387, 0.0144], ["Al", 0.4105, 0.5273, 0.2219], ["O", 0.5378, 0.1556, 0.2681], ["O", 0.9807, 0.5098, 0.7558], ["O", 0.8988, 0.9959, 0.6928], ["O", 0.7413, 0.0156, 0.2397], ["O", 0.2018, 0.8714, 0.5958], ["O", 0.4625, 0.526, 0.0629], ["O", 0.2212, 0.8387, 0.3656], ["O", 0.9929, 0.2333, 0.8852], ["O", 0.6041, 0.3267, 0.4597], ["Hf", 0.3785, 0.796, 0.9161], ["Al", 0.0894, 0.9357, 0.3625], ["O", 0.2573, 0.6424, 0.9375], ["O", 0.88, 0.4479, 0.571], ["O", 0.058, 0.7928, 0.0642], ["O", 0.7971, 0.3338, 0.3375], ["O", 0.0516, 0.0153, 0.497], ["Hf", 0.8566, 0.2603, 0.0092], ["O", 0.5288, 0.704, 0.8561], ["Al", 0.5929, 0.278, 0.7596], ["Al", 0.1581, 0.021, 0.6137], ["O", 0.8152, 0.4237, 0.9214], ["Al", 0.9079, 0.7987, 0.0065], ["O", 0.3415, 0.1483, 0.8635], ["Al", 0.7928, 0.9214, 0.3408], ["O", 0.579, 0.0584, 0.0381], ["O", 0.3666, 0.7545, 0.7328], ["O", 0.8644, 0.1743, 0.5223], ["O", 0.768, 0.9506, 0.4989], ["Hf", 0.3675, 0.9066, 0.4914], ["O", 0.1979, 0.3873, 0.8175], ["O", 0.7611, 0.8668, 0.9721], ["Hf", 0.1045, 0.1522, 0.1474], ["O", 0.7001, 0.4653, 0.138], ["O", 0.8721, 0.7126, 0.1377], ["O", 0.368, 0.0351, 0.1289], ["O", 0.3079, 0.0587, 0.5962], ["Hf", 0.2499, 0.6569, 0.3933], ["O", 0.5793, 0.3665, 0.8793], ["O", 0.2784, 0.2325, 0.2425], ["Al", 0.2161, 0.7795, 0.7156], ["O", 0.1311, 0.0183, 0.2444], ["O", 0.6975, 0.6035, 0.7321], ["Hf", 0.4327, 0.0831, 0.7202], ["O", 0.5507, 0.6185, 0.2431], ["O", 0.719, 0.3308, 0.6879], ["O", 0.6064, 0.7601, 0.5648], ["Hf", 0.2187, 0.378, 0.3529], ["O", 0.4992, 0.3915, 0.2366], ["O", 0.2118, 0.8626, 0.8465], ["Hf", 0.3596, 0.8729, 0.2116], ["O", 0.5995, 0.1242, 0.7823]]}, "structure_after_r2scan": {"lattice_angstrom": [[11.2, 0.259, 0.05], [0.259, 11.656, 0.045], [0.05, 0.045, 11.186]], "sites_fractional": [["Hf", 0.176, 0.2427, 0.8501], ["Al", 0.9243, 0.3937, 0.2791], ["O", 0.4702, 0.7883, 0.0706], ["Hf", 0.5796, 0.7169, 0.391], ["O", 0.3171, 0.3055, 0.4755], ["O", 0.4496, 0.5029, 0.6541], ["Hf", 0.9815, 0.0605, 0.839], ["Hf", 0.6803, 0.0049, 0.9004], ["Hf", 0.6599, 0.4513, 0.3156], ["O", 0.9285, 0.3906, 0.1243], ["Hf", 0.9167, 0.6911, 0.3169], ["O", 0.1617, 0.5263, 0.4805], ["O", 0.1232, 0.1252, 0.7294], ["O", 0.3193, 0.6698, 0.224], ["O", 0.0531, 0.5498, 0.0253], ["O", 0.4717, 0.8482, 0.3322], ["O", 0.7017, 0.2377, 0.0965], ["O", 0.1868, 0.2682, 0.0283], ["O", 0.0942, 0.65, 0.2818], ["Hf", 0.7885, 0.3002, 0.5188], ["O", 0.3333, 0.0184, 0.3558], ["O", 0.2707, 0.4525, 0.1827], ["O", 0.5132, 0.9701, 0.589], ["Hf", 0.5716, 0.3735, 0.0536], ["O", 0.9683, 0.9109, 0.9232], ["Hf", 0.0166, 0.5537, 0.5837], ["O", 0.127, 0.0499, 0.97], ["O", 0.3629, 0.511, 0.381], ["O", 0.4318, 0.2585, 0.054], ["O", 0.8827, 0.675, 0.9087], ["O", 0.9462, 0.8709, 0.3299], ["Hf", 0.1706, 0.6552, 0.1035], ["Hf", 0.7154, 0.7312, 0.8556], ["Al", 0.4275, 0.1024, 0.9904], ["O", 0.9408, 0.6754, 0.4974], ["O", 0.1236, 0.6528, 0.7003], ["Hf", 0.5061, 0.6567, 0.6684], ["Hf", 0.846, 0.5482, 0.0594], ["O", 0.9636, 0.1656, 0.1372], ["Al", 0.3847, 0.1281, 0.2658], ["Al", 0.6585, 0.9012, 0.6025], ["Hf", 0.8016, 0.4603, 0.7538], ["O", 0.7009, 0.8913, 0.7535], ["O", 0.3946, 0.7187, 0.4983], ["O", 0.258, 0.8417, 0.0537], ["O", 0.8159, 0.107, 0.9064], ["Al", 0.5497, 0.6546, 0.083], ["O", 0.4444, 0.9683, 0.8722], ["O", 0.5973, 0.5525, 0.4555], ["Hf", 0.4581, 0.3916, 0.5239], ["Al", 0.2999, 0.32, 0.1131], ["O", 0.0521, 0.3554, 0.3541], ["O", 0.4717, 0.2574, 0.6561], ["O", 0.7384, 0.7753, 0.3429], ["Al", 0.6449, 0.1145, 0.1763], ["Al", 0.9106, 0.0165, 0.5482], ["O", 0.8512, 0.5335, 0.2969], ["Al", 0.1236, 0.8919, 0.9757], ["Hf", 0.1191, 0.5498, 0.8563], ["O", 0.6826, 0.6355, 0.0032], ["Al", 0.4138, 0.5269, 0.2203], ["O", 0.5306, 0.1514, 0.273], ["O", 0.971, 0.5098, 0.7571], ["O", 0.9822, 0.9744, 0.6808], ["O", 0.7451, 0.017, 0.2405], ["O", 0.1995, 0.8678, 0.5871], ["O", 0.4656, 0.5293, 0.062], ["O", 0.224, 0.8334, 0.3622], ["O", 0.9952, 0.2347, 0.8883], ["O", 0.6168, 0.3329, 0.4639], ["Hf", 0.3795, 0.809, 0.9058], ["Al", 0.0886, 0.9269, 0.3497], ["O", 0.2469, 0.6417, 0.9368], ["O", 0.8808, 0.4352, 0.5728], ["O", 0.0555, 0.7833, 0.0657], ["O", 0.8014, 0.3265, 0.3399], ["O", 0.0557, 0.0188, 0.4725], ["Hf", 0.8672, 0.2632, 0.0223], ["O", 0.5345, 0.7213, 0.8417], ["Al", 0.5899, 0.2736, 0.7601], ["Al", 0.1395, 0.0147, 0.6166], ["O", 0.8216, 0.4198, 0.9253], ["Al", 0.9023, 0.7958, 0.0114], ["O", 0.3447, 0.1633, 0.8593], ["Al", 0.79, 0.9174, 0.3419], ["O", 0.5783, 0.0621, 0.037], ["O", 0.3582, 0.745, 0.7279], ["O", 0.861, 0.156, 0.5595], ["O", 0.778, 0.9462, 0.504], ["Hf", 0.3628, 0.9102, 0.4918], ["O", 0.1941, 0.4029, 0.8084], ["O", 0.7513, 0.8601, 0.9785], ["Hf", 0.13, 0.1281, 0.13], ["O", 0.7036, 0.4616, 0.1355], ["O", 0.867, 0.7044, 0.1401], ["O", 0.3527, 0.049, 0.1237], ["O", 0.2985, 0.0487, 0.5993], ["Hf", 0.2529, 0.6577, 0.3972], ["O", 0.5821, 0.3618, 0.8811], ["O", 0.2625, 0.2328, 0.2433], ["Al", 0.2055, 0.7765, 0.7101], ["O", 0.1454, 0.9809, 0.2167], ["O", 0.6982, 0.5988, 0.7311], ["Hf", 0.4303, 0.0911, 0.7101], ["O", 0.5573, 0.6198, 0.2412], ["O", 0.7179, 0.3239, 0.6895], ["O", 0.6142, 0.7632, 0.5667], ["Hf", 0.22, 0.3874, 0.3604], ["O", 0.5104, 0.3965, 0.2433], ["O", 0.1991, 0.8612, 0.8382], ["Hf", 0.3394, 0.8831, 0.2077], ["O", 0.598, 0.1226, 0.784]]}, "run_times": ["r²SCAN and HSE06 on the channel's crystal in our DFT code (4 atoms): 11 s on 16 vCPUs (Intel Xeon).", "melt, quench and vibrations of the glass with PET-MAD, 6 runs (112 atoms): 1,629 to 2,533 s each on 4 vCPUs (AMD EPYC).", "r²SCAN relaxation of the glass in our DFT code, 6 runs (112 atoms): 223 to 724 s each on 16 vCPUs (AMD EPYC, Intel Xeon).", "levels of the glass in our DFT code, once with HSE06 and twice with dielectric-dependent PBE0, 6 runs (112 atoms): 414 to 774 s each on 16 vCPUs (AMD EPYC, Intel Xeon).", "melt and quench of the insulator on the channel with PET-MAD, 10 runs (289 atoms): 720 to 1,611 s each on 16 vCPUs (AMD EPYC, Intel Xeon).", "r²SCAN relaxation of the stack in our DFT code, 10 runs (379 atoms): 372 to 652 s each on 16 vCPUs (AMD EPYC, Intel Xeon)."]}